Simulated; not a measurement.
{"formula": "Nb0.5Ta0.5B2", "space_group": "P6/mmm", "property": "random alloy", "of": {"alloy": "Nb1-xTaxB2", "x": 0.5}, "method": {"name": "r²SCAN on a special quasirandom cell of 60 atoms, at 0 K and without the entropy of mixing", "program": "The DFT code, and icet 4.0 for the arrangement", "known_error": "We have no test on such alloys, and in our tests on eight alloys of two metals, the mixing energy missed the measured or fitted one by 17 meV per atom on average, and by 48 in Cu–Au."}, "notes": ["Neither end member was found to have moments, and the cell was calculated without spin.", "The distances are means over each shared site's 12 nearest atoms.", "The formation energy is relative to bcc Nb, bcc Ta and α-rhombohedral B."], "values": {"mixing_energy_meV_per_atom": -3.5, "interaction_parameter_eV_per_shared_site": -0.042, "formation_energy_eV_per_atom": -0.72, "density_g_per_cm3": 9.57, "volume_Å3_per_atom": 9.17, "volume_above_vegards_law_percent": 0.0, "mean_nearest_neighbour_distances_Å": {"Nb–B": 2.44, "Ta–B": 2.44}}, "structure": {"cell": {"a": 3.095, "c": 3.316}, "sites": [[{"Nb": 0.5, "Ta": 0.5}, "1a", 0, 0, 0], ["B", "2d", "1/3", "2/3", 0.5]], "relaxed_in": "r²SCAN", "starting_structure": "one between the relaxed NbB2 and TaB2, both begun in the structure of NbB2, which is a calculated one from the Materials Project"}, "ground_state": {"method": "r²SCAN", "program": "dft", "energy_above_hull_meV_per_atom": 34}, "notes_on_the_results": {"notes": ["Among measured and predicted phases the hull is of TaNbB3 (Cmcm), Nb5B12 (R-3m) and Ta5B12 (R-3m), and lies 38 meV per atom below the end members in this structure, from which the mixing energy is taken.", "The mixing energy takes the end members on the cell's own k-points, and would be −3.7 meV per atom with them on their usual meshes. In our tests on small cells of metals, the k-points left errors of up to 4 meV per atom in the mixing energy.", "The structure is the supercell's average, in NbB2's symmetry, and the atoms lie up to 0.01 Å from its sites. A learned potential took the relaxation's first steps, and DFT finished it.", "Another structure of this formula, one from Alexandria in space group Immm, lies 1 meV per atom below the crystal, which counts as a tie, and has nearly the same volume."]}, "run_times": {"this_property": ["r²SCAN single point, 10 runs (3 atoms): from 2 s (11×11×11 k-mesh, light settings) to 29 s (3,600 k-points) on 4 vCPUs (AMD EPYC), summing to 81 s.", "r²SCAN single point (60 atoms, 180 k-points): 3.4 min on 16 vCPUs (AMD EPYC).", "r²SCAN relaxation, 4 runs (3 atoms): from 4 s (1,584 k-points, 6 steps) to 16 s (8,820 k-points, 6 steps) on 4 vCPUs (AMD EPYC), summing to 34 s.", "r²SCAN relaxation (60 atoms, 80 k-points, 5 steps): 1.8 min on 16 vCPUs (AMD EPYC).", "r²SCAN single point with band energies, 2 runs (3 atoms, 2,028 k-points, bands at 540 k-points): 6 to 7 s each on 4 vCPUs (AMD EPYC).", "The learned potential PET-MAD, first guess at the structure, which DFT may not use (3 atoms): 8 s on 4 vCPUs (Intel Xeon).", "The learned potential PET-MAD, relaxations of the shaken end members, with the choice of their supercell (60 atoms): 36 s on 4 vCPUs (AMD EPYC).", "icet and the learned potential PET-MAD, search for a special quasirandom structure, and its relaxation to start DFT from (60 atoms): 34 s on 4 vCPUs (AMD EPYC).", "Together these used 97 vCPU-minutes.", "Its runs, timed or not, include those on its pure end members."]}}